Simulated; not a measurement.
{"formula": "Pd12CuAl3", "space_group": "P4/mmm", "property": "plasma frequency and Fermi velocity", "method": {"name": "r²SCAN", "program": "The DFT code and BoltzTraP2 26.3.1", "known_error": "In our tests on 28 metals, its plasma frequencies missed the measured ones by 13% in the median and were mostly too high, most of all in the magnets Fe and FeSn, at 1.7 and 2.6 times the measured."}, "notes": ["The sums over the Fermi surface are at 300 K, without spin–orbit coupling. The plasma frequency is Drude's, unscreened. All electrons are taken to have one mean free path λ, which isn't calculated. Correlations that make electrons heavier are left out."], "caution": "Some of these results are doubtful; see the notes after them.", "structure": {"cell": {"a": 3.882, "c": 15.315}, "sites": [["Pd", "1a", 0, 0, 0], ["Pd", "1b", 0, 0, 0.5], ["Pd", "2g", 0, 0, 0.2488], ["Pd", "4i", 0, 0.5, 0.1246], ["Pd", "4i", 0, 0.5, 0.3741], ["Cu", "1c", 0.5, 0.5, 0], ["Al", "1d", 0.5, 0.5, 0.5], ["Al", "2h", 0.5, 0.5, 0.249]], "relaxed_in": "r²SCAN", "starting_structure": "a calculated one from the Alexandria database"}, "values": {"plasma_frequency_eV": 4.09, "rms_fermi_velocity_1e5_m_per_s": 3.4, "resistivity_times_mean_free_path_1e-16_ohm_m2": 12.2, "lowest_plasma_frequency_eV": 3.66, "highest_plasma_frequency_eV": 4.3, "resistivity_times_mean_free_path_along_best_axis_1e-16_ohm_m2": 11.1, "resistivity_times_mean_free_path_along_worst_axis_1e-16_ohm_m2": 15.3}, "ground_state": {"method": "r²SCAN", "program": "dft", "energy_above_hull_meV_per_atom": 60, "magnetic_order": "none"}, "notes_on_the_results": {"notes": ["The plasma frequency is 4.30 eV in the ab plane and 3.66 along c, with a root mean square of 4.09. On their own k-mesh, these sums have 0.80 states per eV and atom at the Fermi level.", "The resistivity times λ is 11.1 × 10⁻¹⁶ Ω m² in the ab plane and 15.3 along c, with a harmonic mean of 12.2.", "A check of the slopes at some points suggests that the interpolation makes the plasma frequency about 4% too low."]}, "run_times": {"this_property": ["r²SCAN single point with band energies, 37 runs (16 atoms, 196 k-points): from 17 s (bands at 45 k-points) to 89 s (bands at 553 k-points) on 16 vCPUs, summing to 28 min.", "BoltzTraP2, band interpolation and Boltzmann transport, 5 runs (16 atoms): from 3 s (12 bands, 45 irreducible k-points) to 16 s (13 bands, 1,467 irreducible k-points) on 4 vCPUs (AMD EPYC), summing to 37 s.", "BoltzTraP2, band interpolation and Boltzmann transport, 2 runs (16 atoms, 13 bands): 75 s (3,876 irreducible k-points) and 11 min (10,404 irreducible k-points) on 32 vCPUs (AMD EPYC).", "Together these used 14 vCPU-hours."]}}